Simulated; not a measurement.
{"formula": "Cs2Er2NpSe6", "space_group": "C2/m", "property": "relaxed structure and formation energy", "method": {"name": "r²SCAN+rVV10", "program": "our DFT code", "known_error": "On compounds of Pa to Cm in our tests, with or without rVV10, it missed over 50 measured formation enthalpies by 0.07 to 0.08 eV per atom and 147 volumes by 2.2% on average."}, "notes": ["A learned potential took the relaxation's first steps, and DFT finished it. No distortion of lower symmetry was looked for, except any that an order of spins or orbitals brings, so the crystal may be unstable against one.", "The hull is built from a list of measured and predicted phases of these elements, in the same method. Most of those were relaxed by a learned potential and then loosely by DFT, which in a few left the potential's cell as it was.", "A label such as Se1 counts that element's sites, in the structure's order.", "Our list of phases has no other structure of this formula, so none was compared.", "Er is calculated as trivalent, with its 4f electrons held in the core, so their moment and levels are left out. Its PAW file is pslibrary's, regenerated with an added f projector that was set by agreement with VASP.", "Holding 4f in the core leaves false steps in formation energy from one lanthanide to the next. The energy above the hull mostly cancels these steps. A frozen 4f shell overstates the lanthanides' contraction. In our r²SCAN tests against measured cells, insulators' volumes were typically 2% too large with Pr or Nd and 1 to 2% too small with Dy to Tm, against 0.5% too large with Y, La or Lu.", "A partly filled 5f shell has several states in r²SCAN, and a calculation can end in one that is up to 0.1 eV per atom above the lowest, with another gap and another ranking of the magnetic orders.", "The moments on neptunium are the spins alone, without the orbital moment, which opposes the spin and is usually as large or larger. The real moments on neptunium, and their order, may be quite different, or they may vanish.", "Neptunium has no stable isotope, so this crystal is radioactive.", "r²SCAN+rVV10 can choose the wrong magnetic order, or give one to a crystal that really has none."], "structure": {"cell": {"a": 7.123, "b": 12.354, "c": 8.814, "beta": 105.87}, "sites": [["Cs", "4g", 0, 0.1678, 0], ["Er", "4h", 0, 0.3332, 0.5], ["Np", "2c", 0, 0, 0.5], ["Se", "4i", 0.2714, 0, 0.3172], ["Se", "8j", 0.2283, 0.1658, 0.683]], "relaxed_in": "r²SCAN+rVV10", "before_relaxation": {"source": "a calculated one from the Alexandria database", "space_group": "C2/m", "cell": {"a": 7.214, "b": 12.5, "c": 8.931, "beta": 105.96}, "sites": [["Cs", "4g", 0, 0.1681, 0], ["Er", "4h", 0, 0.3332, 0.5], ["Np", "2c", 0, 0, 0.5], ["Se", "4i", 0.2697, 0, 0.3193], ["Se", "8j", 0.2271, 0.1654, 0.6811]]}}, "values": {"formation_energy_eV_per_atom": -1.932, "energy_above_hull_meV_per_atom": 0, "band_gap_eV": 1.46, "gap_is_direct": true, "least_direct_gap_eV": 1.46, "density_g_per_cm3": 5.84, "volume_Å3_per_atom": 33.91, "magnetic_order_without_4f_moments": "antiferromagnetic", "kind_of_order_is_decided_in_this_method": true, "net_moment_without_4f_moments_μB_per_formula_unit": 0.0, "dimensions_of_bonding": 3, "is_polar": false, "nearest_neighbours_Å": {"Np–Se": 2.83, "Er–Se": 2.84, "Cs–Se": 3.58}, "neighbours": {"Cs": "6 Se (2 at 3.58, 2 at 3.59 and 2 at 3.60 Å)", "Er": "6 Se at 2.84 Å [ErSe₆ octahedron, angles 87 to 93°]", "Np": "6 Se (4 at 2.83 and 2 at 2.84 Å) [NpSe₆ octahedron]", "Se1": "1 Np at 2.84 Å, 2 Er at 2.84 Å and 2 Cs at 3.59 Å", "Se2": "1 Np at 2.83 Å, 2 Er at 2.84 Å and 2 Cs at 3.58 and 3.60 Å"}, "lowest_mixture_of_other_formulas": [{"formula": "CsErSe2", "space_group": "R-3m", "share_of_atoms": 0.727, "formation_energy_eV_per_atom": -2.033, "structure_is_by_analogy": true}, {"formula": "NpSe2", "space_group": "Pbcm", "share_of_atoms": 0.273, "formation_energy_eV_per_atom": -1.643, "structure_is_by_analogy": true}], "energy_above_that_mixture_meV_per_atom": -5}, "notes_on_the_results": {"notes": ["Through its 6 Se, Er shares edges with 3 Er and 3 Np. Through its 6 Se, Np shares edges with 6 Er. That count leaves out Cs.", "The formation energy is relative to bcc Cs, hcp Er (taken without spin, though weak 5d moments would lower that metal by about 20 meV per atom in r²SCAN with 4f frozen), α-Np and trigonal Se.", "The spins lie 7.1 Å or more apart and hardly couple, so they would be paramagnetic at all but the lowest temperatures.", "Its gap is called direct or indirect in the zone of the magnetic cell, which is twice as large as the crystal's primitive cell and folds its bands. r²SCAN puts the filled 5f levels of neptunium too high and the empty ones too low, so the real gap may be much wider than r²SCAN's.", "Its bands and formation energy have no values with spin–orbit coupling, since VASP, which has to add it for this crystal, doesn't find our DFT code's gap, or its lack of one."]}, "run_times": {"relaxation_and_ground_state": ["The learned potential PET-OMat, first guess at the structure, which DFT may not use (11 atoms): 10 s on 4 vCPUs (AMD EPYC).", "Our DFT code, r²SCAN+rVV10 single point, 6 runs (11 atoms, spin-polarised): from 49 s (30 k-points, light settings) to 3.0 min (30 k-points) on 4 vCPUs (Intel Xeon), summing to 7.6 min.", "Our DFT code, r²SCAN+rVV10 single point, 7 runs (spin-polarised): from 17 s (22 atoms, 15 k-points, light settings) to 1.7 min (22 atoms, 18 k-points, light settings) on 16 vCPUs, summing to 7.3 min.", "Our DFT code, r²SCAN+rVV10 relaxation (11 atoms, 30 k-points, spin-polarised, 6 steps): 60 s on 16 vCPUs (AMD EPYC).", "Our DFT code, r²SCAN+rVV10 single point with band energies, 2 runs (22 atoms, 48 k-points, spin-polarised): 93 s (bands at 69 k-points) and 2.1 min (bands at 22 k-points) on 16 vCPUs."]}}